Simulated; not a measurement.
{"formula": "MgIn3Sn4", "space_group": "P4/mmm", "property": "plasma frequency and Fermi velocity", "method": {"name": "r²SCAN", "program": "The DFT code and BoltzTraP2 26.3.1", "known_error": "In our tests on 28 metals, its plasma frequencies missed the measured ones by 13% in the median and were mostly too high, most of all in the magnets Fe and FeSn, at 1.7 and 2.6 times the measured."}, "notes": ["BoltzTraP2 interpolated the bands from 11700 irreducible k-points. The sums over the Fermi surface are at 300 K, without spin–orbit coupling. The plasma frequency is Drude's, unscreened. All electrons are taken to have one mean free path λ, which isn't calculated. Correlations that make electrons heavier are left out.", "The remaining notes are on the crystal's structure and ground state.", "r²SCAN puts grey tin, the reference for Sn, about 0.1 eV per atom too far below white tin, the metal (against the real difference in Mehl et al., arXiv:2010.07168). So a metal's formation energy can be about 0.1 eV too high for each Sn atom, as our fit to measured intermetallics also finds, with a wide scatter. That changes its energy above the hull only where elemental Sn is a competing phase."], "values": {"plasma_frequency_eV": 8.02, "rms_fermi_velocity_1e5_m_per_s": 11.7, "resistivity_times_mean_free_path_1e-16_ohm_m2": 9.49, "lowest_plasma_frequency_eV": 6.22, "highest_plasma_frequency_eV": 8.78, "resistivity_times_mean_free_path_along_best_axis_1e-16_ohm_m2": 8.28, "resistivity_times_mean_free_path_along_worst_axis_1e-16_ohm_m2": 13.4}, "structure": {"cell": {"a": 3.43, "c": 17.693}, "sites": [["Mg", "1a", 0, 0, 0], ["In", "1b", 0, 0, 0.5], ["In", "2g", 0, 0, 0.2441], ["Sn", "2h", 0.5, 0.5, 0.1138], ["Sn", "2h", 0.5, 0.5, 0.3728]], "relaxed_in": "r²SCAN", "starting_structure": "a calculated one from the Alexandria database"}, "ground_state": {"method": "r²SCAN", "program": "dft", "energy_above_hull_meV_per_atom": 119, "magnetic_order": "none"}, "notes_on_the_results": {"notes": ["The plasma frequency is 8.78 eV in the ab plane and 6.22 along c, with a root mean square of 8.02. On their own k-mesh, these sums have 0.47 states per eV and atom at the Fermi level.", "The resistivity times λ is 8.28 × 10⁻¹⁶ Ω m² in the ab plane and 13.4 along c, with a harmonic mean of 9.49."]}, "run_times": {"this_property": ["r²SCAN single point with band energies (8 atoms, 256 k-points, bands at 56 k-points): 20 s on 4 vCPUs (AMD EPYC).", "r²SCAN single point with band energies, 19 runs (8 atoms, 256 k-points): from 8 s (bands at 120 k-points) to 46 s (bands at 1,950 k-points) on 16 vCPUs (AMD EPYC), summing to 8.5 min.", "BoltzTraP2, band interpolation and Boltzmann transport, 5 runs (8 atoms, 12 bands): from 16 s (120 irreducible k-points) to 42 s (1,624 irreducible k-points) on 4 vCPUs (AMD EPYC), summing to 2.0 min.", "BoltzTraP2, band interpolation and Boltzmann transport, 2 runs (8 atoms, 12 bands): 2.4 min (4,300 irreducible k-points) and 13 min (11,700 irreducible k-points) on 32 vCPUs (AMD EPYC).", "Together these used 10 vCPU-hours."]}}